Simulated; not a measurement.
{"formula": "Cu6Sn5", "space_group": "C2/c", "property": "the elastic constants, and the bulk, shear and Young's moduli, in a hybrid", "method": {"name": "small strains in a hybrid, starting from the crystal as relaxed in B3LYP", "program": "dft", "run_in": "B3LYP", "as_run": ["The DFT code strained the relaxed crystal in B3LYP. Its stresses are corrected for a coarse k-mesh by runs of r²SCAN. r²SCAN has next to no gap there, so a second coarse mesh checks that correction. With unscreened exchange a metal's shear constants may be further off."], "in_general": "The crystal is strained slightly along each independent direction, in the hybrid that relaxed it and its own magnetic order. Each cell's atoms are relaxed on a coarse k-mesh, and r²SCAN's change of stress on a fine one corrects for that, except in a magnetic or correlated insulator, or where a strain nearly closes r²SCAN's gap. The moduli are Hill's means at 0 K. The DFT code relaxes the crystal and each strained cell's atoms, and gives the stresses. Our own scripts combine them and fit the constants.", "caveats": ["Those differ slightly, which adds to the error of any difference between the runs, and can by itself fail a check."]}, "caution": "Some of these results are doubtful; see the notes after them.", "values": {"bulk_modulus_in_GPa": 69, "shear_modulus_in_GPa": 29, "Young's_modulus_in_GPa": 76}, "structure": {"cell": {"a": 11.302, "b": 7.45, "c": 10.136, "beta": 98.85}, "sites": [["Cu", "4a", 0, 0, 0], ["Cu", "4e", 0, 0.1649, 0.25], ["Cu", "8f", 0.1008, 0.4756, 0.2025], ["Cu", "8f", 0.194, 0.0061, 0.8921], ["Sn", "4e", 0, 0.8032, 0.25], ["Sn", "8f", 0.1097, 0.3357, 0.4716], ["Sn", "8f", 0.2139, 0.1548, 0.1446]], "relaxed_in": "B3LYP", "starting_structure": "a measured one from the Crystallography Open Database"}, "notes_on_the_results": {"notes": ["The DFT code strained the relaxed crystal in B3LYP. Its stresses are corrected for a coarse k-mesh by runs of r²SCAN. r²SCAN has next to no gap there, so a second coarse mesh checks that correction. With unscreened exchange a metal's shear constants may be further off.", "Elastic constants in GPa (atoms relaxed under strains of about 2%, x along a and y in the plane of a and b): C₁₁ = 121, C₁₂ = 46.8, C₁₃ = 47.0, C₂₂ = 116, C₂₃ = 45.0, C₃₃ = 109, C₄₄ = 18.3, C₅₅ = 35.2, C₆₆ = 27.3, C₁₅ = −4.7, C₂₅ = 2.9, C₃₅ = 1.3, C₄₆ = 0.1.", "A polycrystal, by Hill's mean: bulk modulus 69.2 GPa, shear modulus 29.0 GPa, Young's modulus 76.2 GPa, Poisson's ratio 0.32.", "A strain moves atoms by up to 0.09 Å, so a constant may depend on the strain's size.", "With 16 k-points on the coarse mesh in place of 15, the bulk and shear moduli are 67.3 and 31.3 GPa, and single strains' stiffnesses move by up to 21%.", "Held at B3LYP's lattice and not its own, and with its atoms relaxed, r²SCAN gives a bulk modulus of 60.2 GPa and a shear modulus of 31.0 GPa."], "on_the_method": {"caveats": ["With 16 k-points on the coarse mesh in place of 15, the bulk and shear moduli are 67.3 and 31.3 GPa, and single strains' stiffnesses move by up to 21%."]}}, "run_times": {"this_calculation": ["r²SCAN relaxation in a fixed cell for the elastic constants, 9 runs (22 atoms, 384 k-points): from 3.9 min to 26 min (both of those: 5 steps) on 16 vCPUs, summing to 80 min.", "B3LYP relaxation in a fixed cell for the elastic constants, 8 runs (22 atoms, 15 k-points): from 9.1 min (6 steps) to 54 min (7 steps) on 16 vCPUs, summing to 3.0 h.", "r²SCAN single point for the elastic constants, 16 runs (22 atoms): from 18 s (15 k-points) to 27 s (16 k-points) on 4 vCPUs (Intel Xeon), summing to 5.8 min.", "r²SCAN single point for the elastic constants, 8 runs (22 atoms, 384 k-points): 56 s to 3.0 min each on 16 vCPUs, summing to 12 min.", "B3LYP single point for the elastic constants, 8 runs (22 atoms, 16 k-points): 2.1 to 6.8 min each on 16 vCPUs, summing to 37 min.", "Together these used 83 vCPU-hours."]}}